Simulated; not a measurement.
{"formula": "Cs8HfMo6O24", "space_group": "C2/m", "property": "elastic stiffness", "method": {"name": "r²SCAN, from the stresses under strains of about 1% with the atoms relaxed, at 0 K", "program": "dft", "known_error": "In our tests of r²SCAN on semiconductors and insulators without moments, the bulk modulus was typically 6% from the measured one (167 crystals), and the shear modulus 4%, mostly too high (57)."}, "notes": ["The constants are the independent ones, in Voigt's notation, with x along a and y in the plane of a and b.", "The first three moduli are a polycrystal's, as Hill's means of Reuss's and Voigt's bounds, and they give the sound speeds and the Debye temperature. The hydrostatic bulk modulus is a single crystal's, in the limit of zero pressure. The minimum conductivity is Cahill's estimate of what vibrations alone would carry in the same solid fully disordered, at high temperature, and isn't the crystal's.", "An elastically stable crystal can still have unstable vibrations.", "The values leave out spin–orbit coupling.", "The remaining notes are on the crystal's structure and ground state.", "In a wide-gap oxide of Ti, V, Nb, Ta, Mo or W, the gap in r²SCAN is typically 0 to 15% below the measured edge of absorption, by our tests."], "structure": {"cell": {"a": 10.402, "b": 19.479, "c": 8.347, "beta": 108.91}, "sites": [["Cs", "4g", 0, 0.3357, 0], ["Cs", "4i", 0.2121, 0, 0.1489], ["Cs", "8j", 0.1916, 0.3268, 0.6111], ["Hf", "2c", 0, 0, 0.5], ["Mo", "4i", 0.379, 0, 0.7036], ["Mo", "8j", 0.1011, 0.1535, 0.7815], ["O", "4i", 0.2095, 0, 0.5386], ["O", "4i", 0.3528, 0, 0.899], ["O", "8j", 0.0096, 0.2238, 0.2742], ["O", "8j", 0.0141, 0.0741, 0.6849], ["O", "8j", 0.0256, 0.4277, 0.3126], ["O", "8j", 0.1691, 0.1453, 0.0022], ["O", "8j", 0.2341, 0.171, 0.7039]], "relaxed_in": "r²SCAN", "starting_structure": "a calculated one from the Materials Cloud three-dimensional crystals database, as copied in the data set Massive Atomic Diversity"}, "values": {"bulk_modulus_GPa": 24.6, "shear_modulus_GPa": 9.5, "young_modulus_GPa": 25.2, "poisson_ratio": 0.33, "elastically_stable": true, "elastic_constants_GPa": {"C11": 42.3, "C12": 10.9, "C13": 20.7, "C22": 44.3, "C23": 17.7, "C33": 40.8, "C44": 6.4, "C55": 15.3, "C66": 6.2, "C15": 8.5, "C25": 0.2, "C35": 0.6, "C46": 2.2}, "density_g_per_cm3": 4.57, "hydrostatic_bulk_modulus_GPa": 24.1, "bulk_modulus_bounds_GPa": [24.1, 25.1], "shear_modulus_bounds_GPa": [8.1, 10.8], "universal_anisotropy_index": 1.7, "bulk_over_shear_modulus": 2.6, "young_moduli_along_x_y_z_GPa": [27.3, 36.5, 26.3], "linear_compressibilities_along_x_y_z_per_TPa": [17.2, 14.5, 9.61], "longitudinal_sound_speed_km_per_s": 2.85, "transverse_sound_speed_km_per_s": 1.44, "mean_sound_speed_km_per_s": 1.61, "debye_temperature_K": 175, "minimum_lattice_thermal_conductivity_W_per_m_K": 0.43}, "ground_state": {"method": "r²SCAN", "program": "dft", "energy_above_hull_meV_per_atom": 0, "magnetic_order": "none"}, "run_times": {"this_property": ["r²SCAN relaxation in a fixed cell for the elastic constants, 9 runs (39 atoms, 24 k-points): from 10 s (1 step) to 2.0 min (5 steps) on 16 vCPUs, summing to 7.5 min."]}}